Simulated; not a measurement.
{"formula": "Bi3TaO7", "space_group": "P-1", "property": "point defect", "of": {"defect": "O vacancy", "site": ["O", "2i", 0.4743, 0.3807, 0.689]}, "method": {"name": "DD-RSH-CAM supercell at one k-point, with the atoms held where r²SCAN left them after a search in PBEsol, and corrected for its size", "program": "VASP 6.6.1, with our DFT code for the band gap and the permittivities, and pydefect 0.10.1 for the correction", "known_error": "Seven anion vacancies' levels were 0.2 eV from measured ones on average."}, "notes": ["Charges from +2 to −2 were calculated, in a supercell of 66 atoms whose images lie 10.0 Å apart. There, at one mean-value k-point, away from Γ, VASP relaxed 15 defect structures with PBEsol, and then, with r²SCAN, the best at each charge that the defect held. A relaxation stops, often at its first step in the second functional, once it is predicted to gain under 4 meV more in the first or 8 meV in the second, and that gain is counted. One that runs out of steps may have up to 50 meV left. The size correction (after Kumagai and Oba) uses a static permittivity of 40 to 120 by axis. Of two sites it is on the one that is lowest at a charge of +2, by 0.22 eV in PBEsol. Its other charges were started only there, and on another site its levels may differ. Of the seven sites that O has, only three were calculated.", "The remaining notes are on the crystal's structure and ground state.", "With spin–orbit coupling a gap in r²SCAN is usually too narrow, so it needn't be nearer the real one than the gap without."], "caution": "Some of these results are doubtful; see the notes after them.", "values": {"host_band_gap_eV": 4.31, "stable_charges": [2, 0, -2], "further_charges_may_be_stable": true, "transition_levels": [{"charges": "+2/0", "above_valence_band_eV": 2.67, "below_conduction_band_eV": 1.64}, {"charges": "0/-2", "above_valence_band_eV": 3.21, "below_conduction_band_eV": 1.09}]}, "structure": {"cell": {"a": 6.668, "b": 6.979, "c": 7.626, "alpha": 73.2, "beta": 88.99, "gamma": 75.71}, "sites": [["Bi", "2i", 0.2596, 0.4903, 0.3798], ["Bi", "2i", 0.267, 0.5361, 0.8718], ["Bi", "2i", 0.4866, 0.0135, 0.7562], ["Ta", "1a", 0, 0, 0], ["Ta", "1b", 0, 0, 0.5], ["O", "2i", 0.0894, 0.9333, 0.7672], ["O", "2i", 0.1055, 0.6987, 0.1249], ["O", "2i", 0.1008, 0.6979, 0.5294], ["O", "2i", 0.2748, 0.0418, 0.4347], ["O", "2i", 0.2743, 0.0522, 0.0319], ["O", "2i", 0.4734, 0.3346, 0.1298], ["O", "2i", 0.4743, 0.3807, 0.689]], "relaxed_in": "r²SCAN", "starting_structure": "a guess, made by putting other elements into another crystal's structure, and relaxing or resizing it with learned potentials"}, "ground_state": {"method": "r²SCAN", "program": "our DFT code", "energy_above_hull_meV_per_atom": 0, "magnetic_order": "none"}, "notes_on_the_results": {"notes": ["VASP then ran DD-RSH-CAM on five of the defect's structures and on the perfect cell, with the atoms held. Those are the states that were stable in r²SCAN or might become so, and the hybrid hasn't tested any other charge. The valence-band top is the perfect cell's highest level, moved by r²SCAN's step from its k-point to the true top, and the gap of 4.3 eV is DD-RSH-CAM's by our DFT code. These values leave out spin–orbit coupling, which narrows the ground state's gap by 0.37 eV. DD-RSH-CAM's share of exact exchange falls from 100% at short range to 17% at long range, which is the inverse of the crystal's electronic permittivity, and is half way between at 0.4 Å. Where a band edge is made of d levels whose shell isn't full, DD-RSH-CAM's gap can be far too wide: by 1 to 3 eV in the monoxides from MnO to NiO (Liu et al., 2020, J. Phys.: Condens. Matter 32, 015502). In our tests it is 0.7 eV too wide in TiO₂, whose shell is empty, and in LiCoO₂, whose cobalt has no moment, it is 6.5 eV where HSE06 gives 4.2.", "As the Fermi level rises through the gap, the defect's charge goes from +2 to 0, then −2. (+2/0) lies 2.67 eV above the valence-band top and 1.64 eV below the conduction-band bottom. It takes more than one electron at once (negative U), and there the charge +1 lies 0.15 eV higher. (0/−2) lies 3.21 eV above the valence-band top and 1.09 eV below the conduction-band bottom. It takes more than one electron at once, but there the charge −1 lies 0.04 eV higher, so near that a negative U isn't shown.", "Counting from the valence-band top, the study from r²SCAN's energies, in HSE06's gap of 3.7 eV, has (+2/0) at 2.27 eV; (0/−1) at 2.80 eV; (−1/−2) at 2.80 eV. That puts (+2/0) 1.46 eV, (0/−1) 0.93 eV and (−1/−2) 0.92 eV below HSE06's conduction-band bottom.", "At a charge of +2, its 4 nearest Bi (at first 2.17 to 2.59 Å away) move by 0.1 to 0.4 Å outwards. At a charge of 0, its 4 nearest Bi (at first 2.17 to 2.59 Å away) move by up to 0.1 Å outwards and 0.3 Å inwards. At a charge of −2, its 4 nearest Bi (at first 2.17 to 2.59 Å away) move by up to 0.4 Å inwards.", "At a charge of +2, DD-RSH-CAM leaves a force of 0.8 eV/Å, net of any in the perfect cell, on an atom, so that state might gain up to some tenths of an eV by relaxing.", "It didn't settle on every site, so a lower one may have been missed.", "The remaining notes are on the crystal's structure and ground state.", "Learned potentials relaxed some other structures of this formula and put them higher, and DFT didn't calculate them, so one may still be lower.", "Without spin–orbit coupling, a wide gap in r²SCAN of an oxide of Bi is typically within about 10% of the measured edge of absorption."]}, "run_times": {"this_property": ["Our DFT code, r²SCAN DFPT permittivity and Born charges with their ground state (22 atoms, 36 k-points, further k-points of its own for the field's response): 31 s on 16 vCPUs (AMD EPYC).", "Our DFT code, RPA@r²SCAN dielectric matrix at one q-point with its ground state (22 atoms, 2 k-points, 1,371 empty bands, 150 eV screening cutoff): 55 s on 16 vCPUs (Intel Xeon).", "Our DFT code, DD-RSH-CAM single point (22 atoms, 18 k-points): 52 s on 16 vCPUs (AMD EPYC).", "Our DFT code, DD-RSH-CAM's screened stand-in single point with band energies (22 atoms, 18 k-points, bands at 5 k-points): 3.6 min on 16 vCPUs (Intel Xeon).", "Our DFT code, r²SCAN single point (22 atoms, 36 k-points): 19 s on 4 vCPUs (AMD EPYC).", "Our DFT code, HSE06 single point with band energies (22 atoms, 18 k-points, bands at 5 k-points): 1.8 min on 16 vCPUs (AMD EPYC).", "Our DFT code, r²SCAN single point with band energies (22 atoms, 75 k-points, bands at 4 k-points): 15 s on 16 vCPUs (Intel Xeon).", "Our DFT code, r²SCAN DFPT Γ-point phonons, permittivity and Born charges with their ground state (22 atoms, 36 k-points, further k-points of its own for the field's response): 92 s on 16 vCPUs (AMD EPYC).", "Our DFT code, r²SCAN DFPT Γ-point phonons with their ground state (22 atoms, 120 k-points): 3.4 min on 16 vCPUs (AMD EPYC).", "pydefect, finite-size charge corrections, 19 runs: 2 to 4 s each on 4 vCPUs, summing to 48 s.", "Its runs, timed or not, include those on the perfect crystal, and the semilocal search for the defect's structures."]}}